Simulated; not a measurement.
{"formula": "RbFe3(SeO4)2(OH)6", "space_group": "R-3m", "property": "infrared spectrum", "method": {"name": "r²SCAN+U (U = 2.5 eV on Fe), from the harmonic vibrations at Γ and the Born charges, with those charges from Berry phases, and with the electronic permittivity in HSE06", "program": "dft", "known_error": "In our tests of r²SCAN on 200 measured infrared and Raman lines of 41 crystals, half of the frequencies were within 1.6% and nine in ten within 7%, soft ones worst, but no intensity was compared with a measurement; none of those tests was on a magnet."}, "notes": ["In our tests HSE06's electronic permittivity was 5% below the measured one in MnO, and 7 to 25% below PBEsol+U's in four oxides.", "By symmetry, the optical modes are 8A1g + 11Eg, seen in Raman spectra alone; 10A2u + 14Eu, seen in infrared spectra alone; and 4A1u + 3A2g, seen in neither.", "Only a few kinds of bond are examined in naming a mode's motion, so it may also stretch others.", "The magnetic order has less symmetry than the atoms, and the modes are averaged over its domains, so any splitting that it causes is left out.", "The lines are at their harmonic, transverse frequencies. Stability away from Γ wasn't calculated. Intensities are areas, averaged over directions and for a mole of the formula as it's written. A relative one has the largest as 100, and is null where symmetry forbids the line. Brackets give the direction of the field that is absorbed. Only the main shares of the kinetic energy are given.", "Harmonic stretches of bonds to H lie several per cent above the real ones.", "The remaining notes are on the crystal's structure and ground state.", "In our tests on oxides, the gap in r²SCAN with a U missed measured ones by 0.5 eV on average, and was about as often too wide as too narrow.", "r²SCAN+U can choose the wrong magnetic order, or give one to a crystal that really has none."], "caution": "The crystal's structure or ground state is in some doubt; see the notes after the results.", "structure": {"cell": {"a": 7.447, "c": 17.937}, "sites": [["Rb", "3a", 0, 0, 0], ["Fe", "9d", 0.5, 0, 0.5], ["H", "18h", 0.1392, 0.8608, 0.55], ["Se", "6c", 0, 0, 0.3089], ["O", "6c", 0, 0, 0.3998], ["O", "18h", 0.1204, 0.8796, 0.7227], ["O", "18h", 0.1265, 0.8735, 0.1408]], "relaxed_in": "r²SCAN+U (U = 2.5 eV on Fe)", "starting_structure": "a measured one from the Crystallography Open Database"}, "values": {"infrared_active_lines": 24, "strongest_line_cm-1": 3574, "its_intensity_km_per_mol": 3362, "total_intensity_km_per_mol": 18593, "highest_polar_longitudinal_frequency_cm-1": 3618, "lines": [{"frequency_cm-1": 90, "symmetry": "Eu (⊥ c)", "relative_intensity": 0, "raman_active": false, "kinetic_energy": "Rb 68%"}, {"frequency_cm-1": 105, "symmetry": "A1u", "relative_intensity": null, "raman_active": false, "kinetic_energy": "O 54%, Fe 45%"}, {"frequency_cm-1": 115, "symmetry": "Eg", "relative_intensity": null, "raman_active": true, "kinetic_energy": "Se 54%, O 46%", "motion": "shifts SeO₄ groups"}, {"frequency_cm-1": 121, "symmetry": "A2u (∥ c)", "relative_intensity": 1, "raman_active": false, "kinetic_energy": "Rb 83%"}, {"frequency_cm-1": 121, "symmetry": "A2g", "relative_intensity": null, "raman_active": false, "kinetic_energy": "O 100%", "motion": "turns SeO₄ groups"}, {"frequency_cm-1": 126, "symmetry": "Eu (⊥ c)", "relative_intensity": 1, "raman_active": false, "kinetic_energy": "Fe 47%, O 29%, Se 16%"}, {"frequency_cm-1": 154, "symmetry": "Eu (⊥ c)", "relative_intensity": 2, "raman_active": false, "kinetic_energy": "O 46%, Fe 33%"}, {"frequency_cm-1": 168, "symmetry": "A1u", "relative_intensity": null, "raman_active": false, "kinetic_energy": "O 56%, Fe 43%"}, {"frequency_cm-1": 179, "symmetry": "A1g", "relative_intensity": null, "raman_active": true, "kinetic_energy": "Se 65%, O 35%", "motion": "shifts SeO₄ groups"}, {"frequency_cm-1": 196, "symmetry": "Eg", "relative_intensity": null, "raman_active": true, "kinetic_energy": "O 97%"}, {"frequency_cm-1": 198, "symmetry": "Eu (⊥ c)", "relative_intensity": 10, "raman_active": false, "kinetic_energy": "Fe 59%, O 39%"}, {"frequency_cm-1": 213, "symmetry": "Eu (⊥ c)", "relative_intensity": 20, "raman_active": false, "kinetic_energy": "O 77%, Fe 21%"}, {"frequency_cm-1": 215, "symmetry": "Eg", "relative_intensity": null, "raman_active": true, "kinetic_energy": "O 98%"}, {"frequency_cm-1": 222, "symmetry": "A2u (∥ c)", "relative_intensity": 1, "raman_active": false, "kinetic_energy": "O 61%, Se 22%"}, {"frequency_cm-1": 236, "symmetry": "Eu (⊥ c)", "relative_intensity": 2, "raman_active": false, "kinetic_energy": "O 70%, Fe 26%"}, {"frequency_cm-1": 270, "symmetry": "A2u (∥ c)", "relative_intensity": 19, "raman_active": false, "kinetic_energy": "O 50%, Fe 41%"}, {"frequency_cm-1": 271, "symmetry": "A1g", "relative_intensity": null, "raman_active": true, "kinetic_energy": "O 96%", "motion": "shifts OH groups"}, {"frequency_cm-1": 307, "symmetry": "Eg", "relative_intensity": null, "raman_active": true, "kinetic_energy": "O 92%", "motion": "shifts OH groups"}, {"frequency_cm-1": 318, "symmetry": "A2u (∥ c)", "relative_intensity": 4, "raman_active": false, "kinetic_energy": "Fe 76%, O 21%"}, {"frequency_cm-1": 346, "symmetry": "Eu (⊥ c)", "relative_intensity": 11, "raman_active": false, "kinetic_energy": "O 89%", "motion": "bends SeO₄ groups"}, {"frequency_cm-1": 366, "symmetry": "Eg", "relative_intensity": null, "raman_active": true, "kinetic_energy": "O 97%", "motion": "bends SeO₄ groups"}, {"frequency_cm-1": 405, "symmetry": "A1g", "relative_intensity": null, "raman_active": true, "kinetic_energy": "O 93%", "motion": "shifts OH groups"}, {"frequency_cm-1": 409, "symmetry": "A2u (∥ c)", "relative_intensity": 1, "raman_active": false, "kinetic_energy": "O 50%, Fe 38%", "motion": "shifts OH groups"}, {"frequency_cm-1": 417, "symmetry": "Eg", "relative_intensity": null, "raman_active": true, "kinetic_energy": "O 74%, Se 19%", "motion": "bends SeO₄ groups"}, {"frequency_cm-1": 417, "symmetry": "A2g", "relative_intensity": null, "raman_active": false, "kinetic_energy": "O 94%", "motion": "shifts OH groups"}, {"frequency_cm-1": 420, "symmetry": "Eu (⊥ c)", "relative_intensity": 20, "raman_active": false, "kinetic_energy": "O 62%, Fe 24%", "motion": "stretches Fe–O"}, {"frequency_cm-1": 446, "symmetry": "Eu (⊥ c)", "relative_intensity": 25, "raman_active": false, "kinetic_energy": "O 63%, Fe 31%", "motion": "stretches Fe–O"}, {"frequency_cm-1": 450, "symmetry": "A2u (∥ c)", "relative_intensity": 21, "raman_active": false, "kinetic_energy": "O 86%", "motion": "bends SeO₄ groups"}, {"frequency_cm-1": 463, "symmetry": "A1g", "relative_intensity": null, "raman_active": true, "kinetic_energy": "O 90%", "motion": "bends SeO₄ groups"}, {"frequency_cm-1": 483, "symmetry": "Eu (⊥ c)", "relative_intensity": 58, "raman_active": false, "kinetic_energy": "O 78%, Fe 15%", "motion": "shifts OH groups"}, {"frequency_cm-1": 502, "symmetry": "A1u", "relative_intensity": null, "raman_active": false, "kinetic_energy": "O 81%", "motion": "shifts OH groups"}, {"frequency_cm-1": 553, "symmetry": "A2u (∥ c)", "relative_intensity": 32, "raman_active": false, "kinetic_energy": "H 89%", "motion": "turns OH groups"}, {"frequency_cm-1": 555, "symmetry": "Eg", "relative_intensity": null, "raman_active": true, "kinetic_energy": "O 90%", "motion": "shifts OH groups"}, {"frequency_cm-1": 563, "symmetry": "Eg", "relative_intensity": null, "raman_active": true, "kinetic_energy": "H 89%", "motion": "turns OH groups"}, {"frequency_cm-1": 642, "symmetry": "Eu (⊥ c)", "relative_intensity": 10, "raman_active": false, "kinetic_energy": "H 93%", "motion": "turns OH groups"}, {"frequency_cm-1": 754, "symmetry": "A1g", "relative_intensity": null, "raman_active": true, "kinetic_energy": "H 93%", "motion": "turns OH groups"}, {"frequency_cm-1": 828, "symmetry": "Eu (⊥ c)", "relative_intensity": 78, "raman_active": false, "kinetic_energy": "O 79%, Se 19%", "motion": "stretches Se–O antisymmetrically"}, {"frequency_cm-1": 843, "symmetry": "A2u (∥ c)", "relative_intensity": 8, "raman_active": false, "kinetic_energy": "O 98%", "motion": "stretches Se–O symmetrically"}, {"frequency_cm-1": 846, "symmetry": "A1g", "relative_intensity": null, "raman_active": true, "kinetic_energy": "O 99%", "motion": "stretches Se–O symmetrically"}, {"frequency_cm-1": 849, "symmetry": "Eg", "relative_intensity": null, "raman_active": true, "kinetic_energy": "O 79%, Se 18%", "motion": "stretches Se–O antisymmetrically"}, {"frequency_cm-1": 882, "symmetry": "A2u (∥ c)", "relative_intensity": 32, "raman_active": false, "kinetic_energy": "O 78%, Se 21%", "motion": "stretches Se–O antisymmetrically"}, {"frequency_cm-1": 886, "symmetry": "A1g", "relative_intensity": null, "raman_active": true, "kinetic_energy": "O 76%, Se 20%", "motion": "stretches Se–O antisymmetrically"}, {"frequency_cm-1": 965, "symmetry": "A2g", "relative_intensity": null, "raman_active": false, "kinetic_energy": "H 94%", "motion": "turns OH groups"}, {"frequency_cm-1": 1019, "symmetry": "A1u", "relative_intensity": null, "raman_active": false, "kinetic_energy": "H 91%", "motion": "turns OH groups"}, {"frequency_cm-1": 1021, "symmetry": "Eu (⊥ c)", "relative_intensity": 24, "raman_active": false, "kinetic_energy": "H 92%", "motion": "turns OH groups"}, {"frequency_cm-1": 1037, "symmetry": "Eg", "relative_intensity": null, "raman_active": true, "kinetic_energy": "H 90%", "motion": "turns OH groups"}, {"frequency_cm-1": 3574, "symmetry": "Eu (⊥ c)", "relative_intensity": 100, "raman_active": false, "kinetic_energy": "H 94%", "motion": "stretches O–H"}, {"frequency_cm-1": 3574, "symmetry": "Eg", "relative_intensity": null, "raman_active": true, "kinetic_energy": "H 94%", "motion": "stretches O–H"}, {"frequency_cm-1": 3598, "symmetry": "A2u (∥ c)", "relative_intensity": 73, "raman_active": false, "kinetic_energy": "H 94%", "motion": "stretches O–H"}, {"frequency_cm-1": 3604, "symmetry": "A1g", "relative_intensity": null, "raman_active": true, "kinetic_energy": "H 94%", "motion": "stretches O–H"}]}, "ground_state": {"method": "r²SCAN+U", "program": "dft", "energy_above_hull_meV_per_atom": 0, "magnetic_order": "ferrimagnetic", "kind_of_order_is_decided_in_this_method": false}, "notes_on_the_results": {"notes": ["The Born charges, as means over directions and each element's atoms, are 1.31 for Rb, 3.79 for Fe, 0.54 for H, 3.63 for Se and −1.66 for O. A line's dipole needn't follow from the mean Born charges, since their principal values run from 0.32 to 0.96 for H and from −2.84 to −0.91 for O.", "The remaining notes are on the crystal's structure and ground state.", "The magnetic order is undecided, since the lowest states are too close to rank with confidence.", "The gap depends on the order: in r²SCAN+U and on the same k-points, another state, with opposed spins and no net moment, has a gap that is 0.34 eV wider.", "A non-collinear magnetic order, of which none was calculated, is likely to be lower.", "In its magnetic order, a distortion shifts atoms by up to 0.01 Å, which is averaged out in the structure that is given."]}, "run_times": {"this_property": ["r²SCAN+U finite-difference Γ-point phonons with their ground state (26 atoms, 60 k-points, spin-polarised): 11 min on 16 vCPUs (AMD EPYC).", "r²SCAN+U single point with Berry-phase polarisation, 46 runs (26 atoms, 4×4×4 k-mesh, spin-polarised): 14 to 32 s each on 16 vCPUs, summing to 18 min.", "HSE06 single point (26 atoms, 16 k-points, spin-polarised): 28 s on 16 vCPUs (AMD EPYC).", "HSE06 DFPT permittivity and Born charges with their ground state (26 atoms, 16 k-points, further k-points of its own for the field's response, spin-polarised): 4.1 min on 32 vCPUs (AMD EPYC).", "Together these used 10 vCPU-hours."]}}